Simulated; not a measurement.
{"material": "Pm-3m SmRh(100) on Fm-3m ScSe(100)", "family": "joints between two conductors", "design": {"substrate": "ScSe", "film": "SmRh", "fit": 1}, "method": "One abrupt interface between two stoichiometric slabs in vacuum, at 0 K, with the film strained to the substrate. Indices are on the axes of each space group's standard setting. Each crystal was relaxed beforehand in r²SCAN+rVV10 in VASP. The learned potential PET-MAD ranked its faces and endings, and with D3 chose the arrangement, and but for magnetic metals and some other magnets set the film's thinning and inner displacements and each slab's far face, which DFT holds as they are. r²SCAN+rVV10 in our DFT code (PAW, 480 eV, dipole correction) relaxed up to 6 Å on each side of the interface, and the same atoms of each slab alone, for up to three pairs of endings. The values are those of the pair with the highest work of separation less the cost of its two cuts, which is the potential's less what the bare slabs gain in DFT.", "check_against_measurements": {"summary": "The works were compared with published values for 30 pairs. The 6 pairs of solid elements, whose values rest on estimated surface energies, were 0.27 J/m² off (root mean square), but the 24 of a metal on a carbide, nitride or boride, mostly measured as liquid drops and then raised by 28% (the median by which the solid metals' calculated surface energies exceed their liquids' measured surface tensions), were 1.3 J/m² too high on average, and their differences hardly beat predicting none (1.15 against 1.26 J/m²). The work functions of 41 faces, nearly all of elements, were 0.31 eV off, and 0.11 eV too low on average. Works between other compounds, and the distance, are unchecked. About a fifth of the library was added after this comparison: most of its magnets, ordered alloys and semimetals, every crystal of over 24 atoms, and those with Pr, Nd or a noble gas.", "properties": {"work of separation": {"bar": "missed, with an error in a change of 1.18 J/m², against a bar of 0.45 and 1.44 for predicting no change", "least_change_taken_as_resolved": "1.45 J/m²"}, "contact potential": {"bar": "missed, with an error in a change of 0.41 eV, against a bar of 0.30 and 0.82 for predicting no change", "least_change_taken_as_resolved": "0.45 eV"}}}, "known_limit": "Where our DFT code holds a lanthanide's 4f shell in the core, it uses pslibrary's PAW files with an added f projector. That projector was set by agreement with VASP, so a repeat in VASP isn't wholly independent.", "warnings": ["The 4f electrons of Sm are held in the core, as for a trivalent atom, by pslibrary's PAW files with an added f projector that was set by agreement with VASP.", "Nothing tests how far the two crystals would react in time, or whether this interface could be grown. Other faces, endings or oxygen contents can give very different values."], "substrate": {"formula": "ScSe", "space_group": "Fm-3m", "lattice_lengths_A": [5.454, 5.454, 5.454], "face": "(100)", "cells_in_the_ending": 1, "outer_planes_before_relaxing": "ScSe, ScSe at 2.7 Å", "on_the_relaxed_bare_face": "each element's outermost atom lies at a depth of 0.0 Å for Se and 0.4 Å for Sc", "bare_work_function_eV": 3.02}, "film": {"formula": "SmRh", "space_group": "Pm-3m", "lattice_lengths_A": [3.468, 3.468, 3.468], "face": "(100)", "cells_in_the_ending": 1, "outer_planes_before_relaxing": "Rh, Sm at 1.7 Å", "on_the_relaxed_bare_face": "each element's outermost atom lies at a depth of 0.0 Å for Rh and 1.2 Å for Sm", "note": "The lattice lengths are the unstrained crystal's, and the bare levels the strained film's.", "bare_work_function_eV": 4.15}, "fit": "5 cells of SmRh(100) on 4 of ScSe(100), with [02-1] along [011], in 59.5 Å² and 80 atoms; the film is strained by −0.5% and −0.5% in the plane and +0.6% along its normal", "values": {"work_of_separation_J_per_m2": 2.42, "shortest_distance_across_A": 2.41, "contact_potential_eV": 1.12}, "standard_errors": {}, "definitions": {"work_of_separation_J_per_m2": "The energy to part the interface into two relaxed slabs, with the film still strained.", "shortest_distance_across_A": "The shortest distance between an atom of the substrate and one of the film.", "contact_potential_eV": "The film's work function less the substrate's, on the bare faces that join."}, "search": ["the learned potential PET-MAD, with D3's dispersion, relaxed 32 placings of 2 pairs of endings, and has a work of separation of 2.49 J/m² for this one", "ScSe ends, before relaxing and in one cell of its face, in ScSe, ScSe at 2.7 Å", "SmRh ends, before relaxing and in one cell of its face, in Rh, Sm at 1.7 Å", "the potential has no spin, and was given Y in place of Sm"], "other_endings": ["in the same DFT with SmRh ending in Sm, Rh at 1.7 Å, which ranks 0.94 J/m² behind: contact potential +0.42 eV and work of separation 1.44 J/m², with a bare work function of 3.44 eV for SmRh and Sm–Se nearest across (its joined cell's furthest atom, of Se, moved 0.49 Å)"], "bonding": "shortest distance across 2.41 Å (Rh–Sc, the film's atom first); contacts within 1.17 times their covalent radii and 0.7 Å of both atoms' shortest: Rh–Sc 15.1 per nm² at 2.41–2.86 Å, Rh–Se 6.7 per nm² at 2.55 Å, Sm–Sc 1.7 per nm² at 3.40 Å", "structure": {"cell_A": [[7.713, 0.0, 0.0], [0.0, 7.713, 0.0], [0.0, 0.0, 38.4]], "symbols": "Sc Se Sc Se Sc Se Sc Se Sc Se Sc Se Sc Se Sc Se Sc Se Sc Se Sc Se Sc Se Sc Se Sc Se Sc Se Sc Se Sc Se Sc Se Sc Se Sc Se Sm Rh Sm Rh Sm Rh Sm Rh Sm Rh Sm Rh Sm Rh Sm Rh Sm Rh Sm Rh Sm Rh Sm Rh Sm Rh Sm Rh Sm Rh Sm Rh Sm Rh Sm Rh Sm Rh Sm Rh", "substrate_atoms": 40, "positions_from_the_learned_potential_A": [[7.71, 7.7, 7.1], [1.93, 1.92, 6.74], [1.93, 1.92, 9.52], [7.71, 7.7, 9.66], [0.0, 0.0, 12.31], [1.93, 1.93, 12.31], [1.94, 1.92, 14.97], [0.0, 0.01, 15.08], [0.0, 0.01, 18.42], [1.96, 1.99, 17.7], [7.71, 3.85, 7.1], [1.93, 5.77, 6.74], [1.93, 5.77, 9.52], [7.71, 3.85, 9.66], [-0.0, 3.86, 12.31], [1.93, 5.78, 12.31], [1.95, 5.8, 14.97], [0.0, 3.86, 15.05], [7.71, 3.87, 17.91], [1.88, 5.82, 17.71], [3.85, 7.7, 7.1], [5.78, 1.92, 6.74], [5.78, 1.92, 9.52], [3.85, 7.7, 9.66], [3.86, -0.0, 12.31], [5.78, 1.93, 12.31], [5.77, 1.93, 14.97], [3.86, 0.01, 15.09], [3.86, 0.01, 18.36], [5.84, 1.9, 17.69], [3.85, 3.85, 7.1], [5.78, 5.77, 6.74], [5.78, 5.77, 9.52], [3.85, 3.85, 9.66], [3.86, 3.86, 12.31], [5.78, 5.78, 12.31], [5.78, 5.8, 14.97], [3.86, 3.86, 15.08], [3.86, 3.86, 18.41], [5.75, 5.74, 17.7], [0.78, 6.18, 31.66], [0.01, 3.86, 30.13], [0.78, 6.18, 28.35], [0.01, 3.86, 26.72], [0.78, 6.18, 24.97], [0.01, 3.86, 23.36], [0.72, 6.24, 21.59], [0.02, 3.85, 20.32], [2.32, 3.09, 31.66], [1.55, 0.78, 30.13], [2.33, 3.1, 28.35], [1.55, 0.78, 26.72], [2.33, 3.09, 24.97], [1.56, 0.81, 23.32], [2.4, 3.15, 21.59], [1.77, 0.98, 20.05], [5.41, 4.63, 31.66], [4.64, 2.32, 30.13], [5.41, 4.64, 28.35], [4.64, 2.32, 26.72], [5.41, 4.64, 24.97], [4.68, 2.31, 23.32], [5.35, 4.56, 21.59], [4.84, 2.09, 20.04], [6.95, 1.55, 31.66], [6.18, 6.95, 30.13], [6.95, 1.55, 28.35], [6.18, 6.95, 26.72], [6.95, 1.55, 24.97], [6.18, 6.91, 23.32], [7.02, 1.47, 21.6], [5.95, 6.75, 20.04], [3.86, 0.01, 31.66], [3.09, 5.4, 30.13], [3.87, 0.01, 28.35], [3.1, 5.41, 26.72], [3.87, 0.01, 24.97], [3.06, 5.4, 23.32], [3.87, 0.0, 21.71], [2.9, 5.63, 20.05]], "relaxed_positions_A": [[7.71, 7.7, 7.1], [1.93, 1.92, 6.74], [1.93, 1.92, 9.52], [7.71, 7.7, 9.66], [0.0, 0.0, 12.31], [1.93, 1.93, 12.31], [1.93, 1.91, 14.96], [0.0, 0.0, 15.11], [0.0, 0.01, 18.38], [1.97, 2.0, 17.68], [7.71, 3.85, 7.1], [1.93, 5.77, 6.74], [1.93, 5.77, 9.52], [7.71, 3.85, 9.66], [0.0, 3.86, 12.31], [1.93, 5.78, 12.31], [1.95, 5.79, 14.96], [0.0, 3.86, 15.06], [7.71, 3.87, 17.89], [1.87, 5.84, 17.68], [3.85, 7.7, 7.1], [5.78, 1.92, 6.74], [5.78, 1.92, 9.52], [3.85, 7.7, 9.66], [3.86, 0.0, 12.31], [5.78, 1.93, 12.31], [5.77, 1.93, 14.96], [3.86, 0.0, 15.09], [3.86, 0.01, 18.33], [5.85, 1.89, 17.68], [3.85, 3.85, 7.1], [5.78, 5.77, 6.74], [5.78, 5.77, 9.52], [3.85, 3.85, 9.66], [3.86, 3.86, 12.31], [5.78, 5.78, 12.31], [5.78, 5.81, 14.96], [3.86, 3.86, 15.11], [3.86, 3.86, 18.38], [5.74, 5.73, 17.68], [0.78, 6.18, 31.74], [0.01, 3.86, 30.22], [0.78, 6.18, 28.43], [0.01, 3.87, 26.8], [0.78, 6.18, 25.06], [0.01, 3.87, 23.37], [0.71, 6.25, 21.58], [0.02, 3.85, 20.3], [2.32, 3.09, 31.74], [1.55, 0.78, 30.22], [2.33, 3.1, 28.43], [1.55, 0.78, 26.8], [2.32, 3.09, 25.06], [1.56, 0.83, 23.35], [2.4, 3.16, 21.58], [1.78, 0.99, 20.01], [5.4, 4.63, 31.74], [4.63, 2.32, 30.22], [5.41, 4.64, 28.43], [4.64, 2.32, 26.8], [5.41, 4.64, 25.06], [4.69, 2.32, 23.35], [5.34, 4.57, 21.57], [4.85, 2.09, 20.01], [6.95, 1.55, 31.74], [6.18, 6.95, 30.22], [6.95, 1.55, 28.43], [6.18, 6.95, 26.8], [6.95, 1.55, 25.06], [6.17, 6.9, 23.35], [7.02, 1.47, 21.58], [5.95, 6.74, 20.01], [3.86, 0.01, 31.74], [3.09, 5.4, 30.22], [3.87, 0.01, 28.43], [3.1, 5.41, 26.8], [3.87, 0.01, 25.06], [3.04, 5.41, 23.35], [3.87, 0.01, 21.73], [2.88, 5.64, 20.01]], "largest_force_eV_per_A": 0.012}, "run_times": ["structure search with the learned potential PET-MAD and D3 (80 atoms): 102 s on 16 vCPUs (AMD EPYC).", "r²SCAN+rVV10 relaxation of a slab in our DFT code (80 atoms): 1,312 s on 16 vCPUs (AMD EPYC).", "r²SCAN+rVV10 single point of a slab in our DFT code (80 atoms): 1,625 s on 16 vCPUs (AMD EPYC).", "r²SCAN+rVV10 relaxation of a slab in our DFT code, 4 runs (40 to 80 atoms): 29 to 183 s each on 16 vCPUs (AMD EPYC, Intel Xeon).", "r²SCAN+rVV10 single point of a slab in our DFT code, 4 runs (40 to 80 atoms): 15 to 148 s each on 16 vCPUs (AMD EPYC, Intel Xeon)."]}